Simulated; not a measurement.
{"formula": "Ca2HgSb", "space_group": "Amm2", "property": "optical response and colour of a metal", "method": {"name": "r²SCAN+rVV10", "program": "dft", "known_error": "In our tests on 21 metals, its reflectance near 633 nm missed the measured one by 4 percentage points in the median, but by 19 to 28 in copper, TiN and AuAl₂, and in an earlier test by 38 in VN."}, "notes": ["The spectrum is that of independent particles, without local fields or spin–orbit coupling. The free electrons' damping isn't calculated, but taken as 0.1 eV. The transitions between bands are smeared by 0.1 eV, and their lifetimes, which would smooth peaks and dips, are left out.", "A reflectance is a flat surface's at normal incidence, and the colour is that of its mirror reflection in daylight. They and ε are means over polarisations. The film is free-standing and has that mean ε, and the sunlight is AM1.5G. The sphere is far smaller than the wavelength, and a value for a range is a mean over photon energy. The dip is the lowest clear local minimum from 390 to 750 nm, and its place is only rough.", "The lowest plasmon is taken as the first energy at which ε₁ rises through zero with an ε₂ under 2, or under 5 if that zero is sharp. The strongest peak of energy loss can lie far higher."], "caution": "Some of these results are doubtful; see the notes after them.", "values": {"unscreened_plasma_energy_of_free_electrons_eV": 2.75, "least_unscreened_plasma_energy_over_polarisations_eV": 1.11, "polarisation_of_plasmon_and_onset": "along b", "lowest_plasmon_eV": 1.44, "interband_onset_eV": null, "width_of_clear_window_above_plasmon_eV": 0.0, "reflectance_percent": {"450 nm": 40, "550 nm": 46, "633 nm": 42, "650 nm": 41}, "permittivity_at_633_nm": {"ε1": 15, "ε2": 14}, "dip_in_reflectance": {"wavelength_nm": 430, "reflectance_percent": 39}, "interband_ε2": {"0.5 eV": 4.8, "0.75 eV": 3.5, "1 eV": 2.9, "1.25 eV": 3.4, "1.5 eV": 5.5, "2 eV": 14, "3 eV": 13, "5 eV": 6.1}, "colour_CIELAB": {"L*": 73, "a*": -6, "b*": 4, "C*": 7}, "sunlight_absorbed_by_an_opaque_piece_percent": 56, "daylight_through_a_10_nm_film_percent": 24, "width_of_hyperbolic_range_eV": 1.03, "absorption_of_a_small_sphere_in_water_um2_per_um3": {"400 to 700 nm": 12, "700 to 1350 nm": 7.7}, "mean_interband_ε2_from_800_to_2500_nm": 3.8}, "structure": {"cell": {"a": 4.534, "b": 4.434, "c": 11.455}, "sites": [["Ca", "2a", 0, 0, 0], ["Ca", "2b", 0.5, 0, 0.2702], ["Hg", "2a", 0, 0, 0.7302], ["Sb", "2b", 0.5, 0, 0.5508]], "relaxed_in": "r²SCAN+rVV10", "starting_structure": "a calculated one from the Alexandria database"}, "ground_state": {"method": "r²SCAN+rVV10", "program": "dft", "energy_above_hull_meV_per_atom": 36, "magnetic_order": "none"}, "notes_on_the_results": {"notes": ["The free electrons' plasma energy is 2.75 eV (1.1 along a, 4.5 along b and 1.2 along c). The plasmon is given for light polarised along b, where the crystal conducts best. With the transitions between bands, the lowest plasmon lies at 1.44 eV, where that polarisation's ε₁ rises through zero and ε₂, with the free electrons' part, is 1.8. By axis, the lowest plasmons are: none under 8 eV (a zero at 0.23 eV is too damped) along a, 1.44 eV along b and none under 8 eV (a zero at 0.25 eV is too damped) along c.", "Up to 8 eV, the mean ε₂ of the transitions between bands has local peaks of 21 at 2.3 eV and 15 at 3.2 eV. For light polarised along b, the ε₂ of the transitions between bands is already over 1 at 0.3 eV, the lowest energy that is looked at, so no onset is given. But it falls under 1 higher up. Counting only energies below 5 eV, it stays there longest from 1.12 eV, and that stretch ends at 1.34 eV. It is over 1 at the plasmon, so no clear window, in which it would stay under 1, opens there.", "At 633 nm, by axis, ε is 24 + 20i along a, 6.4 + 7.5i along b and 16 + 14i along c. Depending on the polarisation, it reflects 51% along a, 31% along b and 44% along c, a contrast of 20 points.", "Between 0.5 and 5 eV, a small sphere of it in water absorbs with its most prominent peak at 1.28 eV, where its cross-section for each volume is 25 μm² per μm³ and ε is −3.3 + 1.9i for the polarisation that absorbs most. By 5 eV that cross-section has risen further, to 67. The sphere's plasmon needs ε₁ near −3.5 and a small ε₂.", "From 0.31 eV to 1.34 eV the crystal is hyperbolic: ε₁ is negative for one polarisation and positive for another, and in both larger in size than ε₂. The loss matters least at 0.84 eV, where ε is 14 + 2.5i along a, −21 + 5.2i along b and 15 + 5.5i along c. Its lower end is set by the positive ε₁, and just beyond it ε is 5.8 + 6.2i along c. Its upper end is set by the negative ε₁, and just beyond it ε is −1.7 + 1.8i along b.", "Its free electrons move almost only along one direction. Such a metal often opens a gap by a Peierls distortion, which needs a larger cell or less symmetry than the relaxation allows."]}, "run_times": {"this_property": ["r²SCAN+rVV10 single point with independent-particle optics (4 atoms, 560 k-points, 140-point k-mesh for the optics, 70 bands, k·p interpolation between the k-points): 26 s on 4 vCPUs (AMD EPYC)."]}}